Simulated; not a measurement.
{"formula": "VFe5Si4", "space_group": "P4/mmm", "property": "orbital make-up of the electronic states", "method": {"name": "r²SCAN, with Löwdin's projections of the states", "program": "our DFT code", "known_error": "In our tests on 61 crystals, our DFT code and VASP agreed within 0.05 eV on a centre and 1 point on a share nine times in ten, but another choice of orbitals often changes a share by 10 to 60% of itself, and typically moves a centre by 0.1 eV, or by 0.3 for an early metal's d and 0.7 for a metal's p."}, "notes": ["Our DFT code projects the states on free atoms' orbitals, made orthogonal by Löwdin's method, and our own script averages over energy, so counts and shares are approximate.", "A shell's centre is the mean energy of the middle 80% of its filled states, over all its element's atoms, and its marks are the means around their 10% and 90% points. Its count includes its share of the bonds, so a formally empty shell has one too.", "Energies are from the Fermi level, and states are counted down to −12 eV, or −17 for V 3d and Si 3p. A shell may have gaps between its marks, so its centre is a mean and needn't be a level. Weight in a distant band can pull a mark far out, and the centre too.", "Densities of states are of both spins, and are converged to about 5%, except beside narrow peaks and in dips. Those at the Fermi level are averaged over about 0.1 eV, so beside a steep edge they take in its tail.", "The rest of the states lies in shells that aren't named, such as most elements' outer s, or in no orbital, as between the atoms. Most metals' empty p shells aren't projected on, so their neighbours' counts and shares take in part of that weight.", "The remaining notes are on the crystal's structure and ground state.", "r²SCAN puts the magnetic metals Cr, Fe and Co too low in energy beside many of their compounds, so one that has been made can seem unstable, most of all where that element is among its competing phases.", "r²SCAN can give a metal moments that are too large, or that the real one lacks, and can choose the wrong order."], "caution": "The crystal's structure or ground state is in some doubt; see the notes after the results.", "structure": {"cell": {"a": 2.735, "c": 13.994}, "sites": [["V", "1a", 0, 0, 0], ["Fe", "1d", 0.5, 0.5, 0.5], ["Fe", "2h", 0.5, 0.5, 0.1111], ["Fe", "2h", 0.5, 0.5, 0.3067], ["Si", "2g", 0, 0, 0.2063], ["Si", "2g", 0, 0, 0.4024]], "relaxed_in": "r²SCAN", "starting_structure": "a calculated one from the Alexandria database"}, "values": {"filled_shells": {"V 3d": {"electrons_per_atom": 3.9, "centre_eV": -2.46, "lower_mark_eV": -4.4, "upper_mark_eV": -0.4}, "Fe 3d": {"electrons_per_atom": 7.2, "centre_eV": -2.37, "lower_mark_eV": -5.2, "upper_mark_eV": -1.0}, "Si 3p": {"electrons_per_atom": 2.8, "centre_eV": -5.78, "lower_mark_eV": -10.2, "upper_mark_eV": -2.2}}, "states_at_the_fermi_level_per_eV_per_atom": 0.33, "mean_states_per_eV_per_atom_in_ranges_from_the_fermi_level": {"−1.5 to 0 eV": 0.76, "−0.3 to 0 eV": 0.32, "0 to 0.3 eV": 0.32, "0 to 1.5 eV": 0.73}, "shares_at_the_fermi_level_percent": {"Fe 3d": 51, "V 3d": 33, "Si 3p": 5, "the rest": 11}, "states_at_the_fermi_level_per_eV_per_atom_of_its_element": {"V 3d": 1.08, "Fe 3d": 0.33, "Si 3p": 0.044}}, "ground_state": {"method": "r²SCAN", "program": "our DFT code", "energy_above_hull_meV_per_atom": 79, "magnetic_order": "ferrimagnetic"}, "notes_on_the_results": {"notes": ["Within 1.5 eV of the Fermi level the density of states, per eV and atom and averaged over about 0.1 eV, is highest (1.68) at the lower end of that range. Within 1.5 eV of the Fermi level it is lowest (0.28) at −0.40 eV.", "The remaining notes are on the crystal's structure and ground state.", "In its magnetic order, a distortion shifts atoms by up to 0.01 Å, which is averaged out in the structure that is given."]}, "run_times": {"this_property": ["Our DFT code, r²SCAN single point with density of states (20 atoms, 243 k-points, 1,445-point k-mesh for the density of states, spin-polarised): 78 s on 16 vCPUs (AMD EPYC)."]}}